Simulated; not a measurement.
{"formula": "SrLaIr2Ge4", "space_group": "Amm2", "property": "optical response and colour of a metal", "method": {"name": "r²SCAN", "program": "dft", "known_error": "In our tests on 21 metals, its reflectance near 633 nm missed the measured one by 4 percentage points in the median, but by 19 to 28 in copper, TiN and AuAl₂, and in an earlier test by 38 in VN."}, "notes": ["The spectrum is that of independent particles, without local fields or spin–orbit coupling. The free electrons' damping isn't calculated, but taken as 0.1 eV. The transitions between bands are smeared by 0.1 eV, and their lifetimes, which would smooth peaks and dips, are left out.", "A reflectance is a flat surface's at normal incidence, and the colour is that of its mirror reflection in daylight. They and ε are means over polarisations. The film is free-standing and has that mean ε, and the sunlight is AM1.5G. The sphere is far smaller than the wavelength, and a value for a range is a mean over photon energy.", "r²SCAN misplaces the f levels of La, so the transitions from or to them are unreliable.", "The lowest plasmon is taken as the first energy at which ε₁ rises through zero with an ε₂ under 2, or under 5 if that zero is sharp. The strongest peak of energy loss can lie far higher. Over 8 eV ε₁ often grazes zero, so the plasmon can be many eV wide, and another zero could have counted. Its energy hasn't been tested against measurement."], "values": {"unscreened_plasma_energy_of_free_electrons_eV": 4.32, "least_unscreened_plasma_energy_over_polarisations_eV": 2.43, "polarisation_of_plasmon_and_onset": "along a", "lowest_plasmon_eV": 15.2, "interband_onset_eV": null, "reflectance_percent": {"450 nm": 40, "550 nm": 46, "633 nm": 52, "650 nm": 52}, "permittivity_at_633_nm": {"ε1": -2.6, "ε2": 15}, "interband_ε2": {"0.5 eV": 47, "0.75 eV": 33, "1 eV": 26, "1.25 eV": 23, "1.5 eV": 18, "2 eV": 14, "3 eV": 8.7, "5 eV": 7.7}, "plasmonic_quality_−ε1/ε2_at_633_nm": 0.18, "colour_CIELAB": {"L*": 74, "a*": 3, "b*": 7, "C*": 7}, "sunlight_absorbed_by_an_opaque_piece_percent": 45, "daylight_through_a_10_nm_film_percent": 36, "width_of_hyperbolic_range_eV": 0.0, "absorption_of_a_small_sphere_in_water_um2_per_um3": {"400 to 700 nm": 21, "700 to 1350 nm": 7.4}, "mean_interband_ε2_from_800_to_2500_nm": 28}, "structure": {"cell": {"a": 4.359, "b": 4.468, "c": 17.302}, "sites": [["Sr", "2a", 0, 0, 0], ["La", "2b", 0.5, 0, 0.2152], ["Ir", "2a", 0, 0, 0.7866], ["Ir", "2b", 0.5, 0, 0.4247], ["Ge", "2a", 0, 0, 0.3546], ["Ge", "2a", 0, 0, 0.6481], ["Ge", "2b", 0.5, 0, 0.5654], ["Ge", "2b", 0.5, 0, 0.8563]], "relaxed_in": "r²SCAN", "starting_structure": "a calculated one from the Open Quantum Materials Database"}, "ground_state": {"method": "r²SCAN", "program": "dft", "energy_above_hull_meV_per_atom": 11, "magnetic_order": "none"}, "notes_on_the_results": {"notes": ["The free electrons' plasma energy is 4.32 eV (5.3 along a, 4.7 along b and 2.4 along c). The plasmon is given for light polarised along a, where the crystal conducts best. That polarisation's ε₁ first rises through zero at 3.07 eV, but with an ε₂ of 8.5 that is too damped to count as a plasmon. The lowest zero that is sharp, or has little loss, is the plasmon at 15.20 eV.", "For light polarised along a, the ε₂ of the transitions between bands is already over 1 at 0.3 eV, the lowest energy that is looked at, so no onset is given. A clear window, in which it stays under 1 just above the plasmon, is looked for only where the plasmon lies under 5 eV.", "At 633 nm, by axis, ε is −5.0 + 17i along a, −0.38 + 10i along b and −2.5 + 18i along c. Depending on the polarisation, it reflects 57% along a, 43% along b and 55% along c, a contrast of 14 points.", "The absorption of a small sphere of it in water has no strong, clear peak between 0.5 and 5 eV, but rises to 52 μm² per μm³ by 5 eV. The sphere's plasmon needs ε₁ near −3.5 and a small ε₂.", "From 4.12 eV to 5.41 eV, ε₁ is negative for one polarisation and positive for another, and that is the widest of several such stretches. But to count as hyperbolic it has to be larger in size than ε₂ in both, and no such range is 0.05 eV wide. Within that stretch it comes nearest at 4.76 eV, where ε is 0.18 + 7.5i along a, 3.7 + 7.9i along b and −1.5 + 8.3i along c."]}, "run_times": {"this_property": ["r²SCAN single point with independent-particle optics (8 atoms, 384 k-points, 192-point k-mesh for the optics, 134 bands, k·p interpolation between the k-points): 2.4 min on 4 vCPUs (AMD EPYC)."]}}